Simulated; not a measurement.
{"formula": "MgV2O5", "space_group": "Cmcm", "property": "a calculation that gave no result", "of": {"calculation": "a slab", "settings": {"faces": 3, "most_electrons": 3000, "hybrid_electrons": 1650, "states": true, "thickness": 12, "hybrid": true}, "face": "(1 0 0)", "cut": "1 of 2"}, "method": {"name": "a slab, for the crystal as relaxed in r²SCAN+U (U = 1 eV on V)", "program": "dft"}, "notes": ["The remaining notes are on the crystal's structure and ground state.", "r²SCAN+U can choose the wrong magnetic order, or give one to a crystal that really has none.", "A U can give moments to a compound with one d electron that really has none, as it does the metal SrVO₃, and VO₂, whose ions really pair."], "structure": {"cell": {"a": 3.672, "b": 9.989, "c": 11.024}, "sites": [["Mg", "4c", 0, 0.1111, 0.25], ["V", "8f", 0, 0.1999, 0.5972], ["O", "4c", 0, 0.6981, 0.25], ["O", "8f", 0, 0.041, 0.6274], ["O", "8f", 0, 0.2361, 0.0779]], "relaxed_in": "r²SCAN+U (U = 1 eV on V)", "starting_structure": "a calculated one from the Materials Project"}, "ground_state": {"method": "r²SCAN+U", "program": "dft", "energy_above_hull_meV_per_atom": 20, "magnetic_order": "antiferromagnetic"}, "notes_on_the_results": {"notes": ["The slab of (1 0 0) gave no values. A run needed more time or memory than it was given."]}, "run_times": {"this_calculation": ["The learned potential PET-OMat, first guess at the structure, which DFT may not use (32 atoms): 10 s on 4 vCPUs (AMD EPYC).", "The learned potential PET-OMat, screening and relaxations of candidate slabs, 5 runs: from 11 s (at most 96 atoms) to 13 min (at most 200 atoms, 6 faces) on 16 vCPUs (AMD EPYC), summing to 28 min.", "r²SCAN+U relaxation in a fixed cell, with its SCF unconverged (96 atoms, 6 k-points, spin-polarised, cell with vacuum): 20 min on 16 vCPUs (AMD EPYC).", "r²SCAN+U relaxation in a fixed cell, with its SCF unconverged, 4 runs (192 atoms, 2 k-points, spin-polarised, cell with vacuum): 22 to 70 min each on 32 vCPUs (AMD EPYC), summing to 3.0 h.", "r²SCAN+U relaxation in a fixed cell, unfinished (96 atoms, 6 k-points, spin-polarised, cell with vacuum): 5.0 h on 32 vCPUs (AMD EPYC).", "r²SCAN+U relaxation in a fixed cell, out of memory, 2 runs (192 atoms, 2 k-points, spin-polarised, cell with vacuum): 14 to 21 s each on 32 vCPUs (AMD EPYC).", "r²SCAN+U relaxation in a fixed cell, 3 runs (spin-polarised): from 2.1 min (32 atoms, 36 k-points, 5 steps) to 12 min (64 atoms, 12 k-points, cell with vacuum, 7 steps) on 16 vCPUs (AMD EPYC), summing to 19 min.", "r²SCAN+U single point, 4 runs (spin-polarised): from 9 s (32 atoms, 36 k-points) to 3.0 min (64 atoms, 12 k-points, cell with vacuum) on 16 vCPUs (AMD EPYC), summing to 4.5 min.", "r²SCAN+U single point with band energies, 2 runs (spin-polarised): 10 s (32 atoms, 24 k-points, bands at 1 k-point) and 8.7 min (64 atoms, 12 k-points, bands at 29 k-points, cell with vacuum) on 16 vCPUs (AMD EPYC).", "HSE06 single point with band energies (32 atoms, 24 k-points, bands at 3 k-points, spin-polarised): 4.4 min on 16 vCPUs (AMD EPYC).", "HSE06 single point (32 atoms, 6 k-points, spin-polarised, cell with vacuum): 9.2 min on 16 vCPUs (AMD EPYC).", "Together these used 282 vCPU-hours."]}}